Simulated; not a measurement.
{"formula": "Y2IrAg", "space_group": "Fm-3m", "property": "Bader charges", "method": {"name": "r²SCAN, with Bader's analysis of the density", "program": "our DFT code", "known_error": "In our tests on over 100 crystals, our DFT code's and VASP's mean charges of an element differed by 0.01 e in the median, and by about 0.3 e at most, in perchlorates, where our DFT code's match a calculation with all the electrons."}, "notes": ["A Bader charge is not an oxidation state: in a salt it's usually smaller, and in an alloy it also counts how the atoms share the space.", "Our own script averages the atoms' charges, and gives any maximum of the density on a bond between two like atoms of a non-metal or metalloid to those atoms.", "Electrons between the atoms, as in an electride, count as an atom's unless the density has a maximum there.", "The values leave out spin–orbit coupling."], "structure": {"cell": {"a": 7.007}, "sites": [["Y", "8c", 0.25, 0.25, 0.25], ["Ir", "4a", 0, 0, 0], ["Ag", "4b", 0.5, 0.5, 0.5]], "relaxed_in": "r²SCAN", "starting_structure": "a calculated one from the Open Quantum Materials Database"}, "values": {"mean_charges_e": {"Y": 1.65, "Ir": -2.25, "Ag": -1.05}, "mean_basin_volumes_Å3": {"Y": 15.1, "Ir": 31.6, "Ag": 24.2}}, "ground_state": {"method": "r²SCAN", "program": "our DFT code", "energy_above_hull_meV_per_atom": 15, "magnetic_order": "none"}, "run_times": {"this_property": ["Our DFT code, r²SCAN single point with Bader charges (4 atoms, 14×14×14 k-mesh): 11 s on 4 vCPUs (AMD EPYC)."]}}